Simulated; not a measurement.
{"formula": "RbNaMgCl4", "space_group": "P2_1/m", "property": "spin–orbit splittings at the band edges", "method": {"name": "r²SCAN with spin–orbit coupling", "program": "dft", "known_error": "In our tests on 11 semiconductors with no atom heavier than tellurium, r²SCAN's split-off energies were typically 5% under the measured ones (in Carrier and Wei, arXiv:cond-mat/0403409), while its gaps are usually too narrow, and its spin splittings have had only one test against measurement (Sakano et al., arXiv:1205.3005)."}, "notes": ["The bands, and so the gap, were made self-consistent with spin–orbit coupling, with no atom moved.", "The crystal has an inversion, which with time reversal keeps every level twofold, so no band's spins are split.", "Coordinates of k are in the reciprocal axes of the conventional cell.", "The remaining notes are on the crystal's structure and ground state.", "The gap of a halide in r²SCAN+rVV10 is typically 25 to 35% too narrow, by our tests."], "structure": {"cell": {"a": 6.78, "b": 6.941, "c": 8.651, "beta": 107.24}, "sites": [["Rb", "2e", 0.2562, 0.25, 0.4467], ["Na", "2e", 0.2865, 0.25, 0.9474], ["Mg", "2e", 0.7383, 0.25, 0.8323], ["Cl", "2e", 0.9197, 0.25, 0.6436], ["Cl", "2e", 0.9682, 0.25, 0.0877], ["Cl", "4f", 0.5004, 0.4981, 0.2154]], "relaxed_in": "r²SCAN+rVV10", "starting_structure": "a calculated one from the Alexandria database"}, "values": {"r²SCAN_gap_without_the_coupling_eV": 5.66, "r²SCAN_gap_with_the_coupling_eV": 5.66, "valence_top_at": "zone-boundary point k = (0.5, 0, −0.5)", "conduction_bottom_at": "Γ", "valence_spin_splitting_meV": 0, "valence_spin_splitting_coefficient_α_eV_Å": 0, "conduction_spin_splitting_meV": 0, "conduction_spin_splitting_coefficient_α_eV_Å": 0}, "ground_state": {"method": "r²SCAN+rVV10", "program": "dft", "energy_above_hull_meV_per_atom": 82, "magnetic_order": "none"}, "notes_on_the_results": {"notes": ["Without the coupling, neither edge is a threefold level that lies clear of the other bands, so no split-off energy is given."]}, "run_times": {"this_property": ["r²SCAN single point, 2 runs (14 atoms): 13 s (24 k-points) and 14 s (96 k-points) on 4 vCPUs (Intel Xeon).", "r²SCAN single point with band energies (14 atoms, 24 k-points, bands at 84 k-points): 11 s on 16 vCPUs (Intel Xeon).", "r²SCAN single point with band energies (14 atoms, 24 k-points, bands at 21 k-points): 31 s on 4 vCPUs (Intel Xeon).", "r²SCAN+SOC single point with band energies (14 atoms, 24 k-points, with a search for the band edges over many further k-points): 19 s on 16 vCPUs (Intel Xeon).", "Together these used 12 vCPU-minutes."]}}